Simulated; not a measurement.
{"formula": "LaCrGeO5", "space_group": "Pbam", "property": "orbital make-up of the electronic states", "method": {"name": "r²SCAN+U (U = 1 eV on Cr), with Löwdin's projections of the states", "program": "our DFT code", "known_error": "In our tests on eleven compounds of Cr to Ni, VASP's U, which acts on other orbitals than our DFT code's, gave the d states 1 to 9 points more of the valence edge, in one made the lowest empty state another band's, and moved the d states' centre up by up to 0.4 eV and the anion's p down by up to 0.6 in the five where those were compared, while another choice of orbitals often changes a share by 10 to 60% of itself."}, "notes": ["Our DFT code projects the states on free atoms' orbitals, made orthogonal by Löwdin's method, and our own script averages over energy, so counts and shares are approximate.", "A shell's centre is the mean energy of the middle 80% of its filled states, over all its element's atoms, and its marks are the means around their 10% and 90% points. Its count includes its share of the bonds, so a formally empty shell has one too.", "What a shell has below the lowest energy that is counted, as in the 2s bands of N, O and F, is left out, so its count can be short.", "Energies are from the valence-band top, and states are counted down to −12 eV, or −17 for Ge 4s. A shell may have gaps between its marks, so its centre is a mean and needn't be a level. Weight in a distant band can pull a mark far out, and the centre too.", "The U lowers the filled states of the shell that it acts on and raises the empty ones, so these figures depend on its size.", "The shares of the highest filled and the lowest empty state are means over any states that are degenerate with them. Those within 0.3 eV can differ, since a flatter band nearby can outweigh that state.", "The rest of the states lies in shells that aren't named, such as most elements' outer s, or in no orbital, as between the atoms. Most metals' empty p shells aren't projected on, so their neighbours' counts and shares take in part of that weight.", "The d shell of La is wide enough to take in part of the neighbours' states, so its weight in the filled states can be too high.", "The f shell of La is empty in the free atom, so its count is mixed in from other states, and its weight in the filled states depends much on the projection.", "The remaining notes are on the crystal's structure and ground state.", "In our tests on oxides, the gap in r²SCAN with a U missed measured ones by 0.5 eV on average, and was about as often too wide as too narrow.", "r²SCAN+U can choose the wrong magnetic order, or give one to a crystal that really has none."], "caution": "The crystal's structure or ground state is in some doubt; see the notes after the results.", "structure": {"cell": {"a": 7.658, "b": 8.616, "c": 5.8}, "sites": [["La", "4g", 0.1476, 0.3249, 0], ["Cr", "4e", 0, 0, 0.2591], ["Ge", "4h", 0.1132, 0.6412, 0.5], ["O", "4f", 0, 0.5, 0.2949], ["O", "4g", 0.1573, 0.0499, 0], ["O", "4h", 0.168, 0.0729, 0.5], ["O", "8i", 0.0987, 0.7826, 0.2635]], "relaxed_in": "r²SCAN+U (U = 1 eV on Cr)", "starting_structure": "a guess, made by putting other elements into another crystal's structure, and relaxing or resizing it with learned potentials"}, "values": {"filled_shells": {"La 5d": {"electrons_per_atom": 1.1, "centre_eV": -3.79, "lower_mark_eV": -5.9, "upper_mark_eV": -2.2}, "La 4f": {"electrons_per_atom": 0.2, "centre_eV": -2.82, "lower_mark_eV": -5.1, "upper_mark_eV": -1.3}, "Cr 3d": {"electrons_per_atom": 4.1, "centre_eV": -2.34, "lower_mark_eV": -5.1, "upper_mark_eV": -0.3}, "Ge 4s": {"electrons_per_atom": 0.6, "centre_eV": -8.47, "lower_mark_eV": -9.1, "upper_mark_eV": -6.6}, "Ge 4p": {"electrons_per_atom": 1.0, "centre_eV": -5.46, "lower_mark_eV": -6.4, "upper_mark_eV": -3.3}, "O 2p": {"electrons_per_atom": 4.9, "centre_eV": -3.47, "lower_mark_eV": -6.2, "upper_mark_eV": -1.7}}, "shares_within_0.3_eV_of_the_valence_band_top_percent": {"Cr 3d": 52, "O 2p": 42, "La 5d": 2, "La 4f": 1, "Ge 4p": 1, "the rest": 4}, "shares_within_0.3_eV_of_the_conduction_band_bottom_percent": {"Cr 3d": 59, "O 2p": 14, "Ge 4s": 10, "La 4f": 2, "La 5d": 1, "Ge 4p": 1, "the rest": 14}, "shares_of_the_highest_filled_state_percent": {"O 2p": 49, "Cr 3d": 45, "La 4f": 1, "La 5d": 1, "the rest": 4}, "shares_of_the_lowest_empty_state_percent": {"Cr 3d": 60, "Ge 4s": 11, "O 2p": 11, "La 4f": 2, "Ge 4p": 1, "La 5d": 1, "the rest": 15}}, "ground_state": {"method": "r²SCAN+U", "program": "our DFT code", "energy_above_hull_meV_per_atom": 0, "magnetic_order": "antiferromagnetic"}, "notes_on_the_results": {"notes": ["The remaining notes are on the crystal's structure and ground state.", "In rougher runs, whose k-points may differ, another magnetic order lies only 2.0 meV per Cr above the one that is given, and has a gap in r²SCAN+U that is about 0.4 eV wider."]}, "run_times": {"this_property": ["Our DFT code, r²SCAN+U single point with density of states (64 atoms, 36 k-points, 280-point k-mesh for the density of states, spin-polarised): 5.9 min on 16 vCPUs (AMD EPYC)."]}}